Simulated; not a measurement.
{"formula": "TbN", "space_group": "Fm-3m", "property": "relaxed structure and ground state", "method": {"name": "optB88-vdW", "program": "VASP 6.6.1", "in_general": "The crystal is relaxed with density functional theory in VASP, a plane-wave PAW code, using optB88-vdW, a nonlocal van der Waals functional, with spin. DFT starts from a learned potential's guess (PET-MAD or PET-OMat) where that lies near the starting structure, and from the starting structure too where the guess goes far. A few collinear magnetic orders are tried wherever a moment survives, and the relaxation keeps the starting symmetry unless such an order lowers it. All this is at 0 K, for perfectly ordered crystals, without zero-point energy, spin–orbit coupling or a Hubbard U. VASP gives the energies, forces and stresses, and our own optimiser moves the atoms and the cell, with the stress corrected for the finite cutoff.", "caveats": ["Holding 4f in the core can leave false steps in formation energy against La and Lu, which keep it in the valence. We haven't measured them in optB88-vdW. A frozen 4f shell overstates the lanthanides' contraction. In our r²SCAN tests against measured cells, insulators' volumes were typically 2% too large with Pr or Nd and 1 to 2% too small with Dy to Tm, against 0.5% too large with Y, La or Lu.", "Our PAW files hold the 4f electrons of Tb in the core, as those of a trivalent ion, so its 4f moments and levels are left out unless a method treats that shell by name."]}, "notes": ["Tb is calculated as trivalent, with its 4f electrons held in the core, so their moment and levels are left out.", "Holding 4f in the core can leave false steps in formation energy against La and Lu, which keep it in the valence. We haven't measured them in optB88-vdW. A frozen 4f shell overstates the lanthanides' contraction. In our r²SCAN tests against measured cells, insulators' volumes were typically 2% too large with Pr or Nd and 1 to 2% too small with Dy to Tm, against 0.5% too large with Y, La or Lu."], "structure": {"cell": {"a": 4.934}, "sites": [["Tb", "4a", 0, 0, 0], ["N", "4b", 0.5, 0.5, 0.5]], "relaxed_in": "optB88-vdW", "starting_structure": "a measured one from the Crystallography Open Database", "before_relaxation": {"space_group": "Fm-3m", "cell": {"a": 4.933}, "sites": [["Tb", "4a", 0, 0, 0], ["N", "4b", 0.5, 0.5, 0.5]]}}, "values": {"volume_Å3_per_atom": 15.01, "density_g_per_cm3": 9.56, "formation_energy_eV_per_atom": -1.905, "band_gap_eV": 0.05, "least_direct_gap_eV": 0.34, "magnetic_order_without_4f_moments": "none"}, "measured": ["Measured at an unlisted temperature: a = 4.933 Å (Wyckoff, Crystal Structures, volume 1, 1963; COD 9008735). The relaxed volume is 0.1% larger."], "notes_on_the_results": {"notes": ["Relaxed TbN: space group Fm-3m, 2 atoms in the primitive cell, 15.01 Å³ per atom, 9.56 g/cm³", "Neighbours: Tb has 6 N at 2.47 Å and 12 Tb at 3.49 Å [TbN₆ octahedron]. N has 6 Tb at 2.47 Å.", "Formation energy: −1.905 eV per atom, from hcp Tb (space group P6_3/mmc) and N₂ molecules.", "Magnetism: no moments. No lower state came from starting with parallel spins. Tb's 4f moment is left out, since its 4f electrons are held in the core.", "Band gap (optB88-vdW): 0.05 eV, indirect, from Γ to X. The least direct gap is 0.34 eV, at X."]}, "run_times": {"this_calculation": ["VASP, optB88-vdW single point, 3 runs (2 atoms, light settings): from 10 s (11×11×11 k-mesh) to 14 s (11×11×11 k-mesh, spin-polarised) on 16 vCPUs, summing to 36 s.", "The learned potential PET-OMat, finite-difference Hessian to precondition DFT's relaxation, 2 runs (2 atoms): 7 to 8 s each on 4 vCPUs (Intel Xeon).", "VASP, optB88-vdW relaxation, 2 runs (2 atoms, 3 steps): 29 s (12×12×12 k-mesh) and 35 s (15×15×15 k-mesh) on 16 vCPUs (Intel Xeon).", "VASP, optB88-vdW single point with band energies (2 atoms, 11×11×11 k-mesh, bands at 149 k-points): 27 s on 16 vCPUs (Intel Xeon).", "Together these used 35 vCPU-minutes."]}}